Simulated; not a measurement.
{"formula": "Sr2YAu2", "space_group": "P4/mbm", "property": "orbital make-up of the electronic states", "method": {"name": "r²SCAN, with Löwdin's projections of the states", "program": "our DFT code", "known_error": "In our tests on 61 crystals, our DFT code and VASP agreed within 0.05 eV on a centre and 1 point on a share nine times in ten, but another choice of orbitals often changes a share by 10 to 60% of itself, and typically moves a centre by 0.1 eV, or by 0.3 for an early metal's d and 0.7 for a metal's p."}, "notes": ["Our DFT code projects the states on free atoms' orbitals, made orthogonal by Löwdin's method, and our own script averages over energy, so counts and shares are approximate.", "A shell's centre is the mean energy of the middle 80% of its filled states, over all its element's atoms, and its marks are the means around their 10% and 90% points. Its count includes its share of the bonds, so a formally empty shell has one too.", "Energies are from the Fermi level, and states are counted down to −12 eV, or −17 for Y 4d. A shell may have gaps between its marks, so its centre is a mean and needn't be a level. Weight in a distant band can pull a mark far out, and the centre too.", "Densities of states are of both spins, and are converged to about 5%, except beside narrow peaks and in dips. Those at the Fermi level are averaged over about 0.1 eV, so beside a steep edge they take in its tail.", "The rest of the states lies in shells that aren't named, such as most elements' outer s, or in no orbital, as between the atoms. Most metals' empty p shells aren't projected on, so their neighbours' counts and shares take in part of that weight.", "The empty d shell of Sr is projected on for the shares, and not for the counts.", "The d shells of Sr and Y are wide enough to take in part of the neighbours' states, so their weight in the filled states and at the Fermi level can be too high.", "These states are calculated without spin–orbit coupling, which would split Au 5d."], "structure": {"cell": {"a": 8.013, "c": 4.637}, "sites": [["Sr", "4g", 0.1642, 0.6642, 0], ["Y", "2b", 0, 0, 0.5], ["Au", "4h", 0.3621, 0.8621, 0.5]], "relaxed_in": "r²SCAN", "starting_structure": "a calculated one from the Alexandria database"}, "values": {"filled_shells": {"Y 4d": {"electrons_per_atom": 2.1, "centre_eV": -1.6, "lower_mark_eV": -5.0, "upper_mark_eV": -0.2}, "Au 5d": {"electrons_per_atom": 9.8, "centre_eV": -4.88, "lower_mark_eV": -5.3, "upper_mark_eV": -4.4}}, "states_at_the_fermi_level_per_eV_per_atom": 0.65, "mean_states_per_eV_per_atom_in_ranges_from_the_fermi_level": {"−1.5 to 0 eV": 0.48, "−0.3 to 0 eV": 0.56, "0 to 0.3 eV": 0.72, "0 to 1.5 eV": 1.05}, "shares_at_the_fermi_level_percent": {"Y 4d": 39, "Sr 4d": 30, "Au 5d": 3, "the rest": 28}, "states_at_the_fermi_level_per_eV_per_atom_of_its_element": {"Sr 4d": 0.5, "Y 4d": 1.27, "Au 5d": 0.041}}, "ground_state": {"method": "r²SCAN", "program": "our DFT code", "energy_above_hull_meV_per_atom": 98, "magnetic_order": "none"}, "notes_on_the_results": {"notes": ["Within 1.5 eV of the Fermi level the density of states, per eV and atom and averaged over about 0.1 eV, is highest (1.69) at +0.55 eV. It stays above half of that from +0.23 to +1.18 eV. Within 1.5 eV of the Fermi level it is lowest (0.18) at −1.10 eV."]}, "run_times": {"this_property": ["Our DFT code, r²SCAN single point with density of states, 2 runs (10 atoms, 200 k-points, 896-point k-mesh for the density of states): 16 to 33 s each on 16 vCPUs.", "Of these, the runs added for the analysis of the shells (methods run: r²SCAN) used 4.3 vCPU-minutes.", "Of these, the runs added for the analysis of the Fermi level (methods run: r²SCAN) used 8.8 vCPU-minutes.", "A calculation may also rest on runs that weren't added for it."]}}